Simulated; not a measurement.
{"formula": "In4Te3", "space_group": "Pnnm", "property": "relaxed structure and ground state", "method": {"name": "r²SCAN+rVV10", "program": "dft", "spin_orbit_shift_from": {"band gap": "r²SCAN+rVV10+SOC", "formation energy": "r²SCAN+rVV10+SOC"}, "in_general": "The crystal is relaxed with density functional theory in a plane-wave PAW code, using r²SCAN+rVV10, with spin. That is r²SCAN, a meta-GGA functional, with the nonlocal rVV10 term for dispersion forces. DFT starts from a learned potential's guess (PET-MAD or PET-OMat) where that lies near the starting structure, and from the starting structure too where the guess goes far. A few collinear magnetic orders are tried wherever a moment survives, and the relaxation keeps the starting symmetry unless such an order lowers it. All this is at 0 K, for perfectly ordered crystals, without zero-point energy, spin–orbit coupling or a Hubbard U."}, "caution": "Some of these results are doubtful; see the notes after them.", "values": {"volume_Å3_per_atom": 32.09, "density_g_per_cm3": 6.22, "formation_energy_eV_per_atom": -0.377, "cohesive_energy_eV_per_atom": 2.96, "band_gap_eV": 0.33, "least_direct_gap_eV": 0.33, "formation_energy_with_spin_orbit_eV_per_atom": -0.372, "band_gap_with_spin_orbit_eV": 0.31, "magnetic_order": "none"}, "structure": {"cell": {"a": 12.838, "b": 15.713, "c": 4.454}, "sites": [["In", "4g", 0.0257, 0.1852, 0], ["In", "4g", 0.1063, 0.4292, 0], ["In", "4g", 0.1456, 0.0375, 0], ["In", "4g", 0.1554, 0.7145, 0], ["Te", "4g", 0.3525, 0.4241, 0], ["Te", "4g", 0.3598, 0.0961, 0], ["Te", "4g", 0.3628, 0.7758, 0]], "relaxed_in": "r²SCAN+rVV10", "starting_structure": "a measured one from the Crystallography Open Database", "before_relaxation": {"space_group": "Pnnm", "cell": {"a": 12.756, "b": 15.63, "c": 4.441}, "sites": [["In", "4g", 0.0248, 0.1831, 0], ["In", "4g", 0.1019, 0.4276, 0], ["In", "4g", 0.1459, 0.036, 0], ["In", "4g", 0.1551, 0.7154, 0], ["Te", "4g", 0.3519, 0.4223, 0], ["Te", "4g", 0.3605, 0.0965, 0], ["Te", "4g", 0.3626, 0.7739, 0]]}}, "measured": ["Measured at an unlisted temperature: a = 12.756 Å, b = 15.630 Å and c = 4.441 Å (Hogg and Sutherland, Acta Crystallographica B 29, 2483, 1973; COD 2106339). The relaxed volume is 1.5% larger. In the measured cell, the relaxed fractional coordinates put every atom within 0.07 Å of its measured place."], "notes_on_the_results": {"notes": ["Relaxed In₄Te₃: space group Pnnm, 28 atoms in the primitive cell, 32.09 Å³ per atom, 6.22 g/cm³", "Neighbours: In1 has 2 In at 2.78 and 2.81 Å and 4 Te (2 at 3.01 and 2 at 3.58 Å) [InTe₄, flat, with angles of 77, 94, 96 and 169°]. In2 has 5 Te (1 at 3.16, 2 at 3.31 and 2 at 3.47 Å) and 1 In at 3.52 Å [2 more Te at 3.89 Å]. In3 and In4 have 1 In at 2.78 to 2.81 Å and 3 Te at 2.83 to 2.91 Å [InTe₃, with angles of 100, 101, 103 and 106°]. Te1 has 5 In (2 at 2.85, 1 at 3.16 and 2 at 3.58 Å). Te2 has 5 In (1 at 2.90, 2 at 2.91 and 2 at 3.47 Å). Te3 has 5 In (1 at 2.83, 2 at 3.01 and 2 at 3.31 Å).", "DFT ends in this structure both from the starting structure and from a learned potential's guess.", "Formation energy: −0.377 eV per atom, from fcc In (space group Fm-3m) and trigonal Te (space group P3_121).", "Magnetism: no moments survive from a start with parallel spins.", "Band gap (r²SCAN+rVV10): 0.33 eV, direct, at Γ.", "Band gap in r²SCAN+rVV10, with spin–orbit coupling: 0.31 eV, against 0.33 eV without it. The edges weren't searched for, so the gap with it may be narrower. With it the gap is direct, or nearly so. That change is small, as is the mean one in the direct gaps, so these bands are taken not to be inverted by it.", "In r²SCAN+rVV10 the coupling raises the formation energy by 0.005 eV per atom, to −0.372."], "on_the_method": {"caveats": ["The edges weren't searched for, so the gap with spin–orbit coupling may be narrower. With it the gap is direct, or nearly so. That change is small, as is the mean one in the direct gaps, so these bands are taken not to be inverted by it."]}}, "run_times": {"this_calculation": ["The learned potential PET-MAD, first guess at the structure, which DFT may not use (28 atoms): 17 s on 4 vCPUs (AMD EPYC).", "r²SCAN+rVV10 single point, 4 runs (28 atoms, 12 k-points): from 24 s (light settings) to 42 s (spin-polarised) on 4 vCPUs, summing to 2.3 min.", "r²SCAN+rVV10 single point (28 atoms, 12 k-points, spin-polarised, light settings): 9 s on 16 vCPUs (AMD EPYC).", "r²SCAN+rVV10 relaxation, 3 runs (28 atoms): from 4 s (12 k-points, 5 steps) to 5 s (24 k-points, 8 steps) on one H100 GPU, summing to 14 s.", "r²SCAN+rVV10 relaxation (28 atoms, 12 k-points, 5 steps): 37 s on 4 vCPUs (AMD EPYC 9R45).", "r²SCAN+rVV10 single point with band energies (28 atoms, 24 k-points, bands at 66 k-points): 49 s on 16 vCPUs (AMD EPYC).", "r²SCAN+rVV10 single point with band energies (28 atoms, 24 k-points, bands at 4 k-points): 27 s on 4 vCPUs (AMD EPYC 9R45).", "r²SCAN+rVV10+SOC single point with band energies (28 atoms, 12 k-points, bands at 14 k-points): 4 s on one H100 GPU.", "Together these used 30 vCPU-minutes and 18 s of an H100."]}}